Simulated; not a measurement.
{"step": "Ru(CH2CHCH2)2* → Ru(CH2CHCH2)* + CH2CHCH2*", "face": "Ru(0001)", "about": "Part of a network of reactions for the thermal atomic layer deposition of Ru on itself. The slab was cut from the crystal at rev-vdW-DF2's lattice (a = 2.711, c = 4.276 Å), and is 6.4 Å thick, with its lowest 50% of atoms held. In rev-vdW-DF2's tests of this slab with Cl, CO and an adatom, a finer k-mesh than the energies' moved an energy of adsorption by up to 0.01 eV (0.5%), a wider cell (where the site was the same) by 0.01 eV (0.6%), and more held layers by 0.07 eV (3.3%), where the percentages are of those energies' mean size.", "method": "Plane-wave PAW DFT in our DFT code. rev-vdW-DF2 made the structures and vibrations, from starts that learned potentials proposed, and r²SCAN+rVV10, optB88-vdW and RPBE are single points on those structures. optB88-vdW is close kin to rev-vdW-DF2, so their agreement shows little, and RPBE has no dispersion, so it binds large fragments too weakly. A star marks what is adsorbed. Each fragment is alone in its cell on a clean face, where a film that grows is crowded and rough. Energies are electronic, with no zero-point energy unless they say so. The slab is Ru64, with its lowest 32 atoms held, in a cell of 1.02 nm² by 25 Å, with a dipole correction. Its k-mesh is 2×2 shifted for structures and 3×3 shifted for energies, which are extrapolated from a Gaussian smearing of 0.2 eV. Each energy had a search for lower electronic states. rev-vdW-DF2's also tested for a magnet, and the other methods have spin only where it found one. Wavenumbers are with the slab held still, so by the reduced mass the stretch of a bond to one of its atoms is too low, by up to about half where that atom is much the lighter. Reactants and products are each at their lowest found, and apart, from runs that aren't among those timed here. Atoms count as bonded within 1.22 times the sum of their covalent radii plus 0.1 Å, and hollows of different stacking aren't told apart.", "search": "The learned potential PET-MAD began 32 scans, and refined the lowest, which it also tried at 24 other places. Another learned potential climbed from 32 copies of the lowest tops. A second search began from a low pose of Ru(CH2CHCH2)2* that DFT had relaxed. DFT tried 5 of the lowest paths, and a lower one may exist. Moves between sites and conformers are taken to be faster than the step. One calculator jumped between all these structures, which is the likely cause of any warning on its trajectory's energy.", "known_errors": ["Against 15 barriers of small molecules on Ru, Rh, Ir and NiAl, derived from measurements (three are those of functionals that match molecular beams, one of them RPBE), the mean absolute error was 0.41 eV (46% of the mean size) in rev-vdW-DF2, 0.50 (55%) in r²SCAN+rVV10, 0.35 (39%) in optB88-vdW and 0.16 (18%) in RPBE. On average rev-vdW-DF2 put the 7 from the gas 0.56 eV (77%) too low, the 5 splittings on the surface 0.29 eV (31%) too low and the 3 recombinations 0.28 eV (22%) too high. In rev-vdW-DF2, 29 differences between them of over 0.2 eV (0.87 on average) were 58% off, and 86% had the right sign. So rev-vdW-DF2 missed our pass mark (0.2 eV and 25%, with differences under 50% off and 85% right in sign). RPBE met it. Trends between faces are barely tested. No measured case had a halogen, a precursor or a large ligand, or was on Mo or a silicide.", "In all 26 whole reactions that were checked against tabulated enthalpies (of metal halides, carbonyls and RuO₄), all four methods put the way from the gaseous precursor to the film too far uphill, by a mean 1.6 to 1.9 eV a molecule (47% to 57% of the mean size). Their spread doesn't show this error, and how it's shared among the steps is unknown.", "A random 162 steps were searched again on PET-MAD alone, about three times as hard and from another seed. In rev-vdW-DF2 its top was over 0.1 eV lower (about 14% of a typical barrier) in 24, and that much higher in 11. Only 10 of the lower ones were converged saddles that lead to the products, and those were at most 0.5 eV lower.", "As a test of the program alone, VASP made r²SCAN+rVV10 single points on the same structures for 1099 steps of smaller fragments without spin. Its barriers differed from our DFT code's by a mean 0.004 eV (0.6% of their mean size), and by at most 0.03."], "outcome": "The top is a saddle that was converged on DFT's forces, with a negative curvature along its mode. DFT relaxations from its two sides gave the structures before and after it. Those could stop at 0.05 eV/Å, so either may be a shelf and no true minimum.", "top_above_the_reactants_eV": {"rev-vdW-DF2": 0.44, "r²SCAN+rVV10": 0.5, "optB88-vdW": 0.36, "RPBE": 0.38, "range": "0.14 eV, 33% of their mean size (0.14 eV without RPBE)"}, "reaction_energy_eV": {"rev-vdW-DF2": -0.13, "r²SCAN+rVV10": -0.08, "optB88-vdW": -0.17, "RPBE": -0.56, "range": "0.48 eV, 204% of their mean size (0.09 eV without RPBE)", "signs": "agree"}, "rates": {"about": "By transition-state theory, at kT/h over the highest in free energy of the top and the two sides, with no tunnelling, diffusion or count of equivalent paths. Where two fragments meet, a constant is per site, and is to be multiplied by both coverages. The adsorbate's atoms vibrate harmonically on a rigid slab, with imaginary modes and those under 50 cm⁻¹ raised to that, which understates the entropy of what is loosely bound.", "°C": [200, 300, 400], "forward": {"rev-vdW-DF2_zero_point_change_to_the_top_eV": 0.0, "rev-vdW-DF2_prefactor_over_the_top_at_300_°C_per_s": "8.6e+12", "log10_rate_constant_per_s": {"rev-vdW-DF2": [8.1, 9.0, 9.6], "r²SCAN+rVV10": [7.5, 8.5, 9.2], "optB88-vdW": [9.0, 9.7, 10.2], "RPBE": [8.8, 9.6, 10.1], "range": [1.5, 1.2, 1.0], "range_without_RPBE": [1.5, 1.2, 1.0]}}, "backward": {"rev-vdW-DF2_zero_point_change_to_the_top_eV": -0.02, "rev-vdW-DF2_prefactor_over_the_top_at_300_°C_per_s": "7.9e+11", "log10_rate_constant_per_s": {"rev-vdW-DF2": [6.0, 7.0, 7.7], "r²SCAN+rVV10": [5.9, 7.0, 7.7], "optB88-vdW": [6.4, 7.4, 8.0], "RPBE": [2.1, 3.9, 5.1], "range": [4.3, 3.5, 2.9], "range_without_RPBE": [0.5, 0.4, 0.3]}}}, "in_rev-vdW-DF2": {"apart": {"Ru(CH2CHCH2)2*": "Ru to 4 Ru; C to 3 Ru; C to 1 Ru (×4)", "Ru(CH2CHCH2)*": "Ru to 3 Ru", "CH2CHCH2*": "C to 3 Ru (×2); C to 1 Ru"}, "along_the_path": {"before": {"eV_against_the_top_on_the_structures_mesh": -0.44, "parting_Ru1–C10_Å": 2.22, "bonded": "Ru to 4 Ru; C to 3 Ru; C to 1 Ru (×4)"}, "top": {"eV_against_the_top_on_the_structures_mesh": 0.0, "parting_Ru1–C10_Å": 3.14, "bonded": "Ru to 4 Ru; C to 2 Ru; C to 1 Ru (×4)"}, "after": {"eV_against_the_top_on_the_structures_mesh": -0.11, "parting_Ru1–C10_Å": 3.68, "bonded": "Ru to 4 Ru; C to 2 Ru (×3); C to 1 Ru (×2); H to 1 Ru"}}, "at_the_top": {"bonds_to_the_slab_Å": {"Ru1–Ru(s)": [2.3, 2.33, 2.83, 2.88], "C2–Ru(s)": [2.21, 2.39], "C5–Ru(s)": [2.24], "C10–Ru(s)": [2.16], "C13–Ru(s)": [2.26], "C15–Ru(s)": [2.22]}, "own_bonds_Å": {"C2–C5": 1.44, "Ru1–C7": 2.09, "C5–C7": 1.47, "C10–C13": 1.46, "C13–C15": 1.42}, "bader_charge_e": -0.61, "bader_charges_e": {"Ru1": 0.17, "C2": -0.23, "C5": -0.09, "C7": -0.2, "C10": -0.18, "C13": -0.09, "C15": -0.16}, "work_function_eV": {"clean": 5.3, "with_it": 4.14}, "d_band_centre_of_the_bonded_atoms_when_clean_eV": -1.46, "largest_move_of_a_slab_atom_Å": 0.24, "wavenumbers_cm-1": "118i 65 83 90 131 153 158 179 209 300 317 344 398 424 444 473 495 554 569 706 714 778 836 889 909 912 917 932 972 986 1008 1133 1139 1171 1180 1276 1321 1360 1376 1379 1418 2620 2749 2832 2902 2926 2956 2983 3012 3021 3098", "structure_Å": "Ru1 0.00 0.00 1.75; C2 -1.05 -3.41 1.96; H3 -1.08 -4.53 2.08; H4 -1.98 -2.93 2.30; C5 0.15 -2.77 2.45; H6 1.05 -3.39 2.58; C7 0.07 -1.51 3.19; H8 0.95 -1.30 3.82; H9 -0.87 -1.37 3.75; C10 -0.30 3.10 2.09; H11 -1.22 3.72 2.20; H12 -0.39 2.27 2.81; C13 0.93 3.90 2.21; H14 1.82 3.40 2.59; C15 0.92 5.32 2.17; H16 -0.05 5.83 2.31; H17 1.75 5.86 2.64; Ru(s) -0.05 2.29 0.10; Ru(s) 1.51 -0.15 0.01; Ru(s) -0.04 -2.45 0.24; Ru(s) -1.55 -0.14 0.01; Ru(s) -1.35 -4.79 0.03; Ru(s) 1.31 4.63 0.10"}}, "run_times": ["a search for a fragment's poses with the learned potential PET-MAD (81 atoms): 751 s on 16 vCPUs (AMD EPYC).", "a search for a step's saddles with the learned potential PET-MAD, 2 runs (81 atoms): 1,405 to 1,781 s each on 16 vCPUs (AMD EPYC, Intel Xeon).", "rev-vdW-DF2 search for a saddle and its ends in our DFT code, with the learned potential PET-MAD choosing the steps, 3 runs (81 atoms): 783 to 1,337 s each on 16 vCPUs (AMD EPYC, Intel Xeon).", "rev-vdW-DF2 relaxation of a slab in our DFT code (64 atoms): 29 s on 16 vCPUs (AMD EPYC).", "rev-vdW-DF2 single point on a slab in our DFT code, with a search for lower electronic states, 3 runs (64 to 81 atoms): 18 to 729 s each on 16 vCPUs (AMD EPYC, Intel Xeon).", "r²SCAN+rVV10 single point on a slab in our DFT code, with a search for lower electronic states, 2 runs (64 to 81 atoms): 115 to 163 s each on 16 vCPUs (AMD EPYC).", "optB88-vdW single point on a slab in our DFT code, with a search for lower electronic states, 2 runs (64 to 81 atoms): 35 to 209 s each on 16 vCPUs (AMD EPYC, Intel Xeon).", "RPBE single point on a slab in our DFT code, with a search for lower electronic states, 2 runs (64 to 81 atoms): 31 to 42 s each on 16 vCPUs (AMD EPYC).", "searches for saddles and their ends with a learned potential, and not DFT (81 atoms): 19 s on one shared H100.", "rev-vdW-DF2 force constants of an adsorbate by finite differences in our DFT code, 3 runs (81 atoms): 699 to 1,378 s each on 16 vCPUs (AMD EPYC, Intel Xeon)."]}